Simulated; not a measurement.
{"property": "core-level binding energies and their shifts (XPS)", "surface": "bare β-Si₃N₄(0001)", "species": "AlEt3 (triethylaluminium), after a reaction on the surface. It is split into Al (bonded to the surface's N) and 3 × C2H5 (bonded to the surface's Si). Within the adsorbate 3 Al–C bonds opened.", "structure_from": "r²SCAN+rVV10 in our DFT code relaxed it, after a search with a learned potential. That search was for the whole adsorbate and met this product on the way, so other products may lie lower, and the barrier to it wasn't calculated. In that functional it lies at -8.29 eV from the clean slab and the free adsorbate.", "series": ["Core levels of the products of the adsorption of compounds of Al on bare β-Si₃N₄(0001), changing the ligands", "Core levels of the products of the adsorption of AlEt3 on β-Si₃N₄(0001), changing how the surface is ended"], "slab": "The slab was cut from the bulk crystal, with five atomic planes. Its lowest layers are held at the bulk's places, and their cut bonds are capped with H. Its top was annealed with the learned potential PET-MAD-S 1.6, and r²SCAN+rVV10 then chose among several forms. Here its cell has 45 Si, 60 N, 33 H, Al and 6 C in all, on 1.50 nm², which makes 0.67 of the added species per nm². This is the cleaved face, whose threefold Si and twofold N atoms have states in the gap. The crystal's own narrow channels run straight through the slab, to its held back. The clean face is metastable, as a rearranged form of a slab of 123 atoms lies about 1.5 eV lower in r²SCAN+rVV10.", "definition": "A binding energy is the energy that takes one electron out of that atom's core shell, with the other electrons relaxed and the nuclei held, as in the main line of an X-ray photoelectron spectrum (XPS). It counts from the clean face's vacuum level, with the substrate's own lines held where they are on the clean face, as spectra are aligned in practice. A measured spectrum counts from the sample's Fermi level, and so lies several eV lower, so it's the distances between the lines here, the substrate's included, that compare with one. A shift is this line less the other, so that a positive one is a higher binding energy. Its initial-state part is the change in the depth of the shell's Kohn–Sham level without a hole, and its final-state part is the rest, which is negative where the hole is better screened. Satellites, multiplets and vibrations are left out.", "method": "Plane-wave PAW DFT in VASP 6.6.1, in r²SCAN, HSE06 and PBEsol, all on that one structure, with a cutoff of 450 eV, real-space projectors, Gaussian smearing of 0.05 eV, the Γ point, and the Coulomb kernel cut off across the vacuum. The PAW files are Si_GW, N_GW, H, Al_GW and C. Each energy is the difference of two self-consistent total energies, with and without the hole (ΔSCF). The hole is spherical and has no spin, and the rest of the core is frozen. The runs have no spin. The electron leaves the slab. Our own classical correction turns the thin slab, with a hole in every cell, into a thick solid with one hole. It treats the hole as a charge in a layered dielectric (after Komsa and Pasquarello, Phys. Rev. Lett. 110, 095505, 2013), whose permittivity is the slab's own answer to a field in r²SCAN. With a hole the bands' fillings are held, with few or no empty bands, so VASP's warnings of too few bands and of their order are expected. The energy is minimised until a step gains under 3 meV, or for at most 16 steps (twice, if those still gain over 30), in PBEsol from the ground state's orbitals, and then in each other functional from the last one's. That aims at the state which grows out of the ground state, though where the hole pulls an empty level down, electrons can drift into it. Charges are Bader's, from critic2, and count the hole's own. They're only a rough guide to a shift, since a hole makes its atom's basin swell, and the border between two atoms of one element moves easily. So a species' gain of Bader electrons overstates what the hole draws from the slab, most of all where its atom is bonded to the surface. A bond here is a distance within about 0.4 Å of the sum of two covalent radii. For H that is 0.3 Å, so a line's fragment may be named without an H that bridges to the surface.", "scale": "The calculation gives only differences, so each functional is made to match one measured line of each element, which no shift depends on: Al 2p3/2 at 72.7 eV from the Fermi level in aluminium (as given by Preobrajenski et al., 2021), with HSE06 made to match r²SCAN on AlCl3 gas instead; C 1s at 290.84 eV in CH4 gas (as given by Wang and Chong, 2025); Si 2p3/2 at 107.1 eV in SiH4 gas (our estimate from the 107.3 eV that Ozaki et al., 2016 give for Si 2p, which we take for the doublet's centre); N 1s at 405.52 eV in NH3 gas (as given by Jana and Herbert, 2023). ", "known_errors": "Our lab check was on OH, water and small molecules on oxides, half of them on TiO₂. r²SCAN missed 14 measured shifts between two lines of one element in one sample by 0.30 eV on average, or 11% of their mean size (HSE06 by 0.31 eV and PBEsol by 0.29 eV), and by 1.1 at most, and had the right sign in 14 of the 14 of 0.2 eV or more. It missed 4 distances between lines of unlike elements by 0.34 eV on average, or 0.16% (HSE06 by 0.26 eV and PBEsol by 0.53 eV), and by 0.5 at most. That met our own marks. It had no case like this one, with such a species on this sort of substrate, so these values' errors may be larger. The scale of Al is set in a metallic crystal, and carries over to other materials less well. On such scales r²SCAN's binding energies of gases were off from measurements by -0.1 to +0.1 eV for Sn, -1.2 to -0.3 eV for Ti, -1.1 to -0.3 eV for Cr, +0.3 to +0.4 eV for Fe and +0.2 to +0.9 eV for Co (at most 0.3%), and no other element was tested. A distance between such a line and another element's has that error too, and shifts between like compounds should be surer. On the molecules by which we chose the PAW files, r²SCAN's shifts differed on average from those of all-electron PySCF, whose whole core relaxes, by 0.15 eV for Al (6%; 6 molecules; 0.09 eV in the final-state part alone), 0.05 eV for C (1%; 10 molecules; 0.03 eV in the final-state part alone), 0.18 eV for Si (7%; 6 molecules; 0.11 eV in the final-state part alone) and 0.04 eV for N (1%; 8 molecules; 0.02 eV in the final-state part alone). In tests on a few insulators and semiconductors, a line moved by 0.03 eV on average and 0.16 at most with the holes twice as far apart, at the same coverage (21 holes, in PBEsol); by 0.03 eV on average and 0.10 at most with a thicker slab (9 holes, in PBEsol); by 0.01 eV on average and 0.08 at most with a finer k-mesh (15 holes, in PBEsol); by 0.03 eV on average and 0.13 at most with a cutoff of 600 eV and exact projectors (9 holes, in r²SCAN). Between our thin slabs of one compound, the distance of the substrate's own lines from each other varies by up to about 0.4 eV (0.7 in SrTiO₃). No shift of a surface species from a free molecule was checked against measurements, and such a one also has the error of the face's vacuum level. The lines are for this coverage, and include the field of the species in the other cells. In three PBEsol tests outside metals, a quarter of the coverage moved a line by 0.14 to 0.37 eV, or 14 to 27% of the species' change to the vacuum level. A line also depends on its structure: bonds 0.02 Å shorter moved one molecule's Hf 4f by 0.22 eV.", "substrate": {"about": "Its own lines are of a hole on one atom near the clean slab's middle, which is only 3 Å under its outermost atoms, moved by their initial-state shifts to the mean of that element's atoms there.", "binding_energy_eV": {"Si 2p3/2": {"r²SCAN": 106.81, "HSE06": 106.81, "PBEsol": 106.73}, "N 1s": {"r²SCAN": 402.64, "HSE06": 402.66, "PBEsol": 402.81}}, "standard_deviation_of_those_atoms'_levels_in_r²SCAN_eV": {"Si": 0.15, "N": 0.25}, "electronic_permittivity_in_the_slab's_middle_in_r²SCAN": 4.3, "change_of_the_vacuum_level_from_the_clean_face's_in_r²SCAN_eV": -0.6}, "lines": [{"line": "Al 2p3/2", "atom": "Al1", "which_is": "Al, bonded to 3 N of the surface", "atoms_like_it_with_itself": 1, "bond_lengths_ang": {"surface N": [1.88, 1.88, 1.88]}, "height_over_the_clean_face's_outermost_heavy_atom_ang": -0.4, "binding_energy_eV": {"r²SCAN": 80.29, "HSE06": 80.26, "PBEsol": 80.09}, "shifts": [{"from": "free AlEt3's Al bonded to 3 C", "eV": {"r²SCAN": 1.38, "HSE06": 1.38, "PBEsol": 1.21}, "initial-state_part_in_r²SCAN_eV": 2.89, "final-state_part_in_r²SCAN_eV": -1.51}], "in_r²SCAN": {"bader_charge_without_and_with_the_hole_e": [2.36, 2.49], "species'_gain_of_bader_electrons_with_the_hole": 0.71, "correction_for_the_hole's_images_already_included_eV": 1.9}}, {"line": "C 1s", "atom": "C2", "which_is": "C in C2H5, bonded to 2 H and C, and to Si of the surface", "atoms_like_it_with_itself": 3, "bond_lengths_ang": {"H": [1.1, 1.1], "C": [1.53], "surface Si": [1.88]}, "height_over_the_clean_face's_outermost_heavy_atom_ang": 1.5, "binding_energy_eV": {"r²SCAN": 289.68, "HSE06": 289.71, "PBEsol": 289.78}, "shifts": [{"from": "free AlEt3's C bonded to 2 H, C and Al", "eV": {"r²SCAN": 0.32, "HSE06": 0.32, "PBEsol": 0.3}, "initial-state_part_in_r²SCAN_eV": 1.53, "final-state_part_in_r²SCAN_eV": -1.21}], "in_r²SCAN": {"bader_charge_without_and_with_the_hole_e": [-0.66, -1.36], "species'_gain_of_bader_electrons_with_the_hole": 0.26, "range_of_the_like_atoms'_initial-state_shifts_from_this_one_eV": [-0.24, 0.02], "correction_for_the_hole's_images_already_included_eV": 2.1}}, {"line": "C 1s", "atom": "C3", "which_is": "C in C2H5, bonded to 3 H and C", "atoms_like_it_with_itself": 3, "bond_lengths_ang": {"H": [1.09, 1.09, 1.09], "C": [1.53]}, "height_over_the_clean_face's_outermost_heavy_atom_ang": 2.0, "binding_energy_eV": {"r²SCAN": 289.77, "HSE06": 289.76, "PBEsol": 289.79}, "shifts": [{"from": "free AlEt3's C bonded to 3 H and C", "eV": {"r²SCAN": -0.57, "HSE06": -0.59, "PBEsol": -0.58}, "initial-state_part_in_r²SCAN_eV": 0.56, "final-state_part_in_r²SCAN_eV": -1.13}], "in_r²SCAN": {"bader_charge_without_and_with_the_hole_e": [0.03, -1.09], "species'_gain_of_bader_electrons_with_the_hole": 0.16, "range_of_the_like_atoms'_initial-state_shifts_from_this_one_eV": [-0.01, 0.34], "correction_for_the_hole's_images_already_included_eV": 2.18}}, {"line": "Si 2p3/2", "atom": "Si4", "which_is": "surface Si bonded to 3 N, and to C of the species", "atoms_like_it_with_itself": 3, "bond_lengths_ang": {"N": [1.73, 1.78, 1.79], "species C": [1.88]}, "height_over_the_clean_face's_outermost_heavy_atom_ang": -0.2, "binding_energy_eV": {"r²SCAN": 106.96, "HSE06": 107.0, "PBEsol": 106.89}, "shifts": [{"from": "the substrate's own line", "eV": {"r²SCAN": 0.15, "HSE06": 0.18, "PBEsol": 0.17}, "initial-state_part_in_r²SCAN_eV": 0.18, "final-state_part_in_r²SCAN_eV": -0.03}], "in_r²SCAN": {"bader_charge_without_and_with_the_hole_e": [2.96, 2.52], "range_of_the_like_atoms'_initial-state_shifts_from_this_one_eV": [-0.09, 0.01], "correction_for_the_hole's_images_already_included_eV": 1.93}}, {"line": "N 1s", "atom": "N5", "which_is": "surface N bonded to 2 Si, and to Al of the species", "atoms_like_it_with_itself": 3, "bond_lengths_ang": {"Si": [1.73, 1.73], "species Al": [1.88]}, "height_over_the_clean_face's_outermost_heavy_atom_ang": -0.4, "binding_energy_eV": {"r²SCAN": 402.42, "HSE06": 402.47, "PBEsol": 402.6}, "shifts": [{"from": "the substrate's own line", "eV": {"r²SCAN": -0.22, "HSE06": -0.19, "PBEsol": -0.21}, "initial-state_part_in_r²SCAN_eV": -0.13, "final-state_part_in_r²SCAN_eV": -0.09}], "in_r²SCAN": {"bader_charge_without_and_with_the_hole_e": [-2.29, -1.72], "range_of_the_like_atoms'_initial-state_shifts_from_this_one_eV": [-0.01, 0.06], "correction_for_the_hole's_images_already_included_eV": 1.9}}], "agreement_of_the_functionals": {"shifts_whose_sign_they_agree_on": 5, "shifts_whose_sign_they_disagree_on": 0, "their_mean_span": "0.05 eV, or 10% of the shifts' mean size"}, "clean_face's_top_atoms'_binding_energies_in_r²SCAN_eV": ["N bonded to 3 Si, 0.0 Å deep: 404.16", "Si bonded to 3 N, 0.5 Å deep: 107.24", "N bonded to 2 Si, 0.2 Å deep: 401.74", "Si bonded to 4 N, 1.6 Å deep: 106.64", "N bonded to 3 Si, 1.7 Å deep: 402.12", "N bonded to 3 Si, 1.7 Å deep: 402.98"], "structure": {"about": "In Å, with z along the outward normal. The atoms with lines are numbered, and the rest of the species and the slab's nearest atoms follow.", "cell_ang": [[13.158, 0.0, 0.0], [-6.579, 11.395, 0.0], [0.0, 0.0, 21.0]], "atoms": ["Al1 0.00 0.00 0.00", "C2 -2.23 0.95 1.91", "C3 3.27 0.89 2.39", "Si4 -2.67 0.29 0.20", "N5 -0.11 1.87 -0.01", "C 1.93 1.45 1.91", "H 3.62 0.09 1.74", "H 4.04 1.66 2.40", "H 3.16 0.49 3.40", "H 1.63 2.29 2.55", "H 1.16 0.69 2.10", "C 0.95 -3.23 2.94", "C 0.15 -2.57 1.82", "H 1.94 -2.79 3.06", "H 0.43 -3.13 3.89", "H 1.09 -4.30 2.76", "H -0.80 -3.09 1.67", "H -0.12 -1.56 2.13", "C -2.40 2.39 2.38", "H -1.88 3.09 1.73", "H -3.45 2.68 2.39", "H -2.00 2.50 3.39", "H -2.82 0.27 2.54", "H -1.19 0.65 2.10", "Si -1.15 2.37 -1.30", "Si 1.59 2.17 0.20", "N -1.57 -1.03 -0.01", "N -2.33 1.10 -1.35", "N -4.42 -0.05 0.32", "Si 1.08 -2.47 0.19", "N 1.67 -0.85 0.00", "N -4.43 2.77 0.11", "N 4.62 2.44 0.12", "N 2.11 1.46 -1.34", "N -0.19 -5.24 0.13", "N 2.25 -3.82 0.30", "N 2.18 3.85 0.32", "N -0.21 2.35 -2.79", "Si -5.24 1.41 -0.12", "N 0.21 -2.57 -1.35", "Si -1.48 -2.18 -1.30", "Si 2.63 -0.20 -1.30", "Si -2.68 0.21 -2.79", "N -2.14 3.78 -1.22", "N 4.35 -0.04 -1.22", "Si 1.39 -5.25 -0.12", "Si -5.28 -1.45 -0.13", "Si 1.53 2.21 -2.79"]}, "run_times": ["the ground state of a slab in VASP, in PBEsol and then r²SCAN and then HSE06, with its answer to a field (145 atoms): 1,114 s on 16 vCPUs (Intel Xeon).", "a core hole of a slab in VASP, in PBEsol and then r²SCAN and then HSE06, 5 runs (145 atoms): 684 to 781 s each on 16 vCPUs (AMD EPYC, Intel Xeon)."]}